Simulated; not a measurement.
{"formula": "ScVAl", "space_group": "Imma", "property": "magnetic ordering temperature, exchange couplings and magnons", "method": {"name": "r²SCAN linear response, with a classical Monte Carlo", "program": "The DFT code and UppASD 6.0.2"}, "notes": ["The spins are turned slightly, with all the electrons free to relax, and the energy is mapped on E = −Σ J e·e over pairs of unit vectors, so a positive J favours parallel spins.", "The Curie–Weiss temperature is much rougher than an ordering temperature, and can have the wrong sign where couplings compete.", "A coupling's neighbours are the number of such pairs that an atom of its first site has, on average.", "The remaining notes are on the crystal's structure and ground state.", "r²SCAN's large moments on V made several metals' volumes over 5% too large in our tests."], "caution": "Some of these results are doubtful; see the notes after them.", "values": {"neel_temperature_K": 1220, "mean_field_temperature_K": 1690, "curie_weiss_temperature_K": -385, "model_keeps_the_order": true, "magnon_bandwidth_meV": 454, "fastest_magnon_speed_km_per_s": 94, "mean_spins_with_what_they_induce_μB": {"V": 2.61}, "chief_couplings": [{"pair": "V–V", "distance_Å": 2.6, "neighbours": 2, "spins": "opposed", "J_meV": -99.5}, {"pair": "V–V", "distance_Å": 4.72, "neighbours": 4, "spins": "parallel", "J_meV": 26.0}, {"pair": "V–V", "distance_Å": 5.2, "neighbours": 2, "spins": "parallel", "J_meV": 28.8}, {"pair": "V–V", "distance_Å": 5.39, "neighbours": 4, "spins": "opposed", "J_meV": -22.6}, {"pair": "V–V", "distance_Å": 5.39, "neighbours": 4, "spins": "opposed", "J_meV": 4.0}, {"pair": "V–V", "distance_Å": 5.42, "neighbours": 2, "spins": "parallel", "J_meV": 2.9}, {"pair": "V–V", "distance_Å": 6.01, "neighbours": 4, "spins": "opposed", "J_meV": -5.7}]}, "structure": {"cell": {"a": 5.2, "b": 5.421, "c": 7.726}, "sites": [["Sc", "4e", 0, 0.25, 0.617], ["V", "4c", 0.25, 0.25, 0.25], ["Al", "4a", 0, 0, 0]], "relaxed_in": "r²SCAN", "starting_structure": "a calculated one from the Alexandria database"}, "ground_state": {"method": "r²SCAN", "program": "dft", "energy_above_hull_meV_per_atom": 20, "magnetic_order": "antiferromagnetic"}, "notes_on_the_results": {"notes": ["In this calculation it is a metal.", "All of one atom's couplings add up to: V +436 meV. In such a sum each counts as positive where it favours this order. The model fades them out between 12 and 24 Å, and each sum is of the faded ones, though the chief couplings are given whole. In the model, parallel spins lie 268 meV per spin above this order, with the structure held.", "In the model this order is stable against every small turn, so no spiral, canting or other order lies lower.", "The magnons are from linear spin-wave theory without anisotropy. The higher magnons would be broadened by the electrons' spin flips.", "The response is on a k-mesh of 500 points, with a smearing of 0.1 eV.", "A metal's distant couplings converge slowly. In our test on 142 metals of up to 16 atoms, by the force theorem, a k-mesh 1.5 times as fine, with the couplings faded out by 36 Å, changed the mean-field temperature by a median 1%. It changed those stiffnesses and magnon speeds that we would give as values by a median 3%, and one in ten by over 14%, and it reversed the order's stability against small turns in 9 of the metals.", "The remaining notes are on the crystal's structure and ground state.", "Only some starts reach its moments, and DFT often gives such a metal moments that the real one lacks, so this one's may not be real."]}, "run_times": {"this_property": ["r²SCAN single point (12 atoms, 72 k-points, spin-polarised, light settings): 15 s on 4 vCPUs (Intel Xeon).", "r²SCAN single point with exchange couplings (12 atoms, 500 k-points, spin-polarised): 8.5 min on 16 vCPUs (Intel Xeon).", "UppASD, classical Heisenberg Monte Carlo temperature scan with the model's ground state and spin waves (4 spins and 2,168 couplings per cell, supercells of some thousands of spins): 7.0 min on 4 vCPUs (Intel Xeon).", "Together these used 2.7 vCPU-hours."]}}